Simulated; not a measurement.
{"formula": "C14H26CoO6", "space_group": "P-1", "property": "magnetic ground state among collinear orders", "method": {"name": "r²SCAN+rVV10", "program": "dft", "known_error": "On insulators without a U in our tests, it told rightly whether a magnet has a net moment or is an antiferromagnet in 124 of 135, missed measured ordered moments by 0.4 μB on average, and gave an order to 9 of 22 that really have none. Its competing phases and elements may have used any of our builds. Put on one zero, their energies agreed within 0.13 meV per atom in nine of ten, but about one magnetic run in fifty ended in another state."}, "notes": ["The moments are spins alone, and a site's is that within a sphere whose radius is about 0.4 of its atom's shortest bond.", "A label such as O1 counts that element's sites, in the structure's order.", "Without a U, the gap in r²SCAN+rVV10 of a compound with moments on an open d shell can be several times too narrow."], "caution": "Some of these results are doubtful; see the notes after them.", "structure": {"cell": {"a": 5.236, "b": 8.725, "c": 8.949, "alpha": 74.57, "beta": 80.57, "gamma": 77.87}, "sites": [["Co", "1a", 0, 0, 0], ["H", "2i", -0.0303, 0.4738, 0.6767], ["H", "2i", 0.2165, 0.786, 0.5], ["H", "2i", 0.1778, 0.1892, 0.2655], ["H", "2i", 0.2071, 0.5692, 0.815], ["H", "2i", 0.2526, 0.4585, 1.0093], ["H", "2i", 0.2629, 0.5802, 0.4914], ["H", "2i", 0.24, 0.9097, 0.6818], ["H", "2i", 0.2967, 0.147, 0.4491], ["H", "2i", 0.3736, 0.3166, 0.3012], ["H", "2i", 0.44, 0.0383, 0.7083], ["H", "2i", 0.4941, 0.7046, 0.3882], ["H", "2i", 0.4942, 0.4222, 0.8571], ["H", "2i", 0.502, 0.8506, 0.9505], ["C", "2i", -0.008, 0.3529, 0.7512], ["C", "2i", 0.1369, 0.7573, 0.284], ["C", "2i", 0.1521, 0.32, 0.8708], ["C", "2i", 0.285, 0.7018, 0.425], ["C", "2i", 0.2816, 0.4516, 0.8875], ["C", "2i", 0.3444, 0.1919, 0.3234], ["C", "2i", 0.4114, 0.9127, 0.7352], ["O", "2i", 0.1406, 0.9011, 0.2061], ["O", "2i", 0.2032, 0.1828, 0.9664], ["O", "2i", 0.3441, 0.858, 0.9002]], "relaxed_in": "r²SCAN+rVV10", "starting_structure": "a measured one from the Crystallography Open Database"}, "values": {"magnetic_order": "ferromagnetic", "kind_of_order_is_decided_in_this_method": false, "net_moment_μB_per_formula_unit": 3.0, "magnetisation_T": 0.091, "site_moments_μB": {"Co": 2.56, "O1": 0.04, "O2": 0.04}, "list_of_orders": [{"order": "spins opposed in all of the Co–Co pairs at 5.24 Å, all at 8.73 Å and all at 8.95 Å", "energy_meV_per_magnetic_atom": -0.2}, {"order": "spins opposed in all of the Co–Co pairs at 5.24 Å, all at 8.73 Å and none at 8.95 Å", "energy_meV_per_magnetic_atom": -0.2}, {"order": "spins opposed in all of the Co–Co pairs at 5.24 Å, none at 8.73 Å and none at 8.95 Å", "energy_meV_per_magnetic_atom": -0.2}, {"order": "spins opposed in all of the Co–Co pairs at 5.24 Å, none at 8.73 Å and all at 8.95 Å", "energy_meV_per_magnetic_atom": -0.2}, {"order": "parallel spins", "energy_meV_per_magnetic_atom": 0}]}, "ground_state": {"method": "r²SCAN+rVV10", "program": "dft", "energy_above_hull_meV_per_atom": 120}, "notes_on_the_results": {"notes": ["By their coarse meshes of k-points, the list's energies can be several meV off.", "The lowest orders that were compared lie within 1 meV per magnetic atom of each other, so in this method the crystal would order only below about 10 K, if at all, unless other pairs of spins couple more strongly.", "Its volume ends 8% smaller than in the measured structure from which it began. The calculation leaves out thermal and zero-point expansion.", "The magnetic order is undecided, since the lowest states are too close to rank with confidence. One of them has opposed spins and no net moment, and the values are for another.", "No state is clearly lower than this one, of those found from nine collinear starts. The list's distances and energies, per Co, are from rougher runs with fewer k-points, on the structure relaxed from parallel spins. With the full k-points, and relaxed only where that promised a gain, the best other state lies 0.2 meV per Co lower. That is so slight that parallel spins are shown by convention. The list leaves out further states, from 0.0 up.", "Other spin states of Co were relaxed from the one that is given, of a net 3 μB per Co, with any net moment held. They kept its symmetry, so another distortion could lower them. The state of 1 μB lies 96 meV per Co higher."]}}